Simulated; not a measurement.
{"formula": "Au5In6", "space_group": "C2/m", "property": "Bader charges", "method": {"name": "r²SCAN, with Bader's analysis of the density", "program": "our DFT code", "known_error": "In our tests on over 100 crystals, our DFT code's and VASP's mean charges of an element differed by 0.01 e in the median, and by about 0.3 e at most, in perchlorates, where our DFT code's match a calculation with all the electrons."}, "notes": ["Sites are numbered by element in the order of the structure's list, and are given only where an element's atoms differ by 0.05 e or more.", "A Bader charge is not an oxidation state: in a salt it's usually smaller, and in an alloy it also counts how the atoms share the space.", "Our own script averages the atoms' charges, and gives any maximum of the density on a bond between two like atoms of a non-metal or metalloid to those atoms.", "Electrons between the atoms, as in an electride, count as an atom's unless the density has a maximum there.", "The values leave out spin–orbit coupling."], "structure": {"cell": {"a": 6.617, "b": 11.717, "c": 7.259, "beta": 106.44}, "sites": [["Au", "2a", 0, 0, 0], ["Au", "4g", 0, 0.3731, 0], ["Au", "4h", 0, 0.184, 0.5], ["In", "4i", 0.2118, 0, 0.7092], ["In", "8j", 0.2175, 0.1847, 0.2164]], "relaxed_in": "r²SCAN", "starting_structure": "a calculated one from the Alexandria database"}, "values": {"mean_charges_e": {"Au": -0.83, "In": 0.7}, "charges_of_unlike_sites_e": {"Au1": -0.83, "Au2": -0.81, "Au3": -0.87}, "mean_basin_volumes_Å3": {"Au": 26.8, "In": 22.6}}, "ground_state": {"method": "r²SCAN", "program": "our DFT code", "energy_above_hull_meV_per_atom": 97, "magnetic_order": "none"}, "run_times": {"this_property": ["Our DFT code, r²SCAN single point with Bader charges (11 atoms, 360 k-points): 55 s on 16 vCPUs (Intel Xeon)."]}}